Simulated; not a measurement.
{"formula": "NbGaAl2", "space_group": "I-4m2", "property": "orbital make-up of the electronic states", "method": {"name": "r²SCAN, with Löwdin's projections of the states", "program": "our DFT code", "known_error": "In our tests on 61 crystals, our DFT code and VASP agreed within 0.05 eV on a centre and 1 point on a share nine times in ten, but another choice of orbitals often changes a share by 10 to 60% of itself, and typically moves a centre by 0.1 eV, or by 0.3 for an early metal's d and 0.7 for a metal's p."}, "notes": ["Our DFT code projects the states on free atoms' orbitals, made orthogonal by Löwdin's method, and our own script averages over energy, so counts and shares are approximate.", "A shell's centre is the mean energy of the middle 80% of its filled states, over all its element's atoms, and its marks are the means around their 10% and 90% points. Its count includes its share of the bonds, so a formally empty shell has one too.", "Energies are from the Fermi level, and states are counted down to −17 eV. A shell may have gaps between its marks, so its centre is a mean and needn't be a level. Weight in a distant band can pull a mark far out, and the centre too.", "Densities of states are of both spins, and are converged to about 5%, except beside narrow peaks and in dips. Those at the Fermi level are averaged over about 0.1 eV, so beside a steep edge they take in its tail.", "The rest of the states lies in shells that aren't named, such as most elements' outer s, or in no orbital, as between the atoms. Most metals' empty p shells aren't projected on, so their neighbours' counts and shares take in part of that weight."], "caution": "The crystal's structure or ground state is in some doubt; see the notes after the results.", "structure": {"cell": {"a": 3.81, "c": 8.599}, "sites": [["Nb", "2a", 0, 0, 0], ["Ga", "2c", 0, 0.5, 0.25], ["Al", "2b", 0, 0, 0.5], ["Al", "2d", 0, 0.5, 0.75]], "relaxed_in": "r²SCAN", "starting_structure": "a calculated one, made by putting other elements into a structure from the Materials Project or the Crystallography Open Database and relaxing it with the learned potential PET-OMat"}, "values": {"filled_shells": {"Nb 4d": {"electrons_per_atom": 4.8, "centre_eV": -2.4, "lower_mark_eV": -5.8, "upper_mark_eV": -0.6}, "Ga 4s": {"electrons_per_atom": 0.9, "centre_eV": -7.31, "lower_mark_eV": -10.2, "upper_mark_eV": -3.5}, "Ga 4p": {"electrons_per_atom": 2.3, "centre_eV": -3.89, "lower_mark_eV": -8.0, "upper_mark_eV": -1.3}, "Al 3p": {"electrons_per_atom": 1.9, "centre_eV": -4.27, "lower_mark_eV": -8.9, "upper_mark_eV": -1.6}}, "states_at_the_fermi_level_per_eV_per_atom": 0.14, "mean_states_per_eV_per_atom_in_ranges_from_the_fermi_level": {"−1.5 to 0 eV": 0.36, "−0.3 to 0 eV": 0.2, "0 to 0.3 eV": 0.076, "0 to 1.5 eV": 0.34}, "shares_at_the_fermi_level_percent": {"Nb 4d": 85, "Al 3p": 7, "Ga 4p": 4, "the rest": 3}, "states_at_the_fermi_level_per_eV_per_atom_of_its_element": {"Nb 4d": 0.49, "Ga 4s": 0.002, "Ga 4p": 0.024, "Al 3p": 0.019}}, "ground_state": {"method": "r²SCAN", "program": "our DFT code", "energy_above_hull_meV_per_atom": 22, "magnetic_order": "none"}, "notes_on_the_results": {"notes": ["Within 1.5 eV of the Fermi level the density of states, per eV and atom and averaged over about 0.1 eV, is highest (0.71) at +1.30 eV. Within 1.5 eV of the Fermi level it is lowest (0.066) at +0.20 eV.", "The remaining notes are on the crystal's structure and ground state.", "The crystal lies 22 meV per atom above another structure of this formula, one from Alexandria in space group I4/mmm.", "The ground state's bands, in r²SCAN, touch or overlap only slightly, and that functional can close a real gap."]}, "run_times": {"this_property": ["Our DFT code, r²SCAN single point with density of states (4 atoms, 10×10×10 k-mesh, 19×19×19 k-mesh for the density of states): 24 s on 4 vCPUs (AMD EPYC)."]}}